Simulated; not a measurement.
{"formula": "NiPtO4", "space_group": "Cmmm", "property": "lattice thermal conductivity", "of": {"temperature_K": 300}, "method": {"name": "the phonons' Boltzmann equation with three-phonon, four-phonon and isotope scattering but none by electrons or spins, and wave-like tunnelling between branches, on forces from r²SCAN+U", "program": "The DFT code, phono3py 4.13 and FourPhonon 1.3, with our own scripts for the force constants", "known_error": "In our test on six metals, against the lattice's part in published calculations that have the electrons' scattering, three came within 15% and three were about 2 to 4 times too high, and four carbides and nitrides that we checked for their high values were 4 to 9 times too high."}, "notes": ["Ni and Pt are ordered here on sites with like surroundings, over which a real sample may mix them at random. The conductivity is the ordered model's. Scattering by disorder is left out, so the disordered alloy's may be several times lower, above all where it mixes unlike masses.", "The conductivity is a mean over directions, for the perfect lattice as it is at 0 K, whether or not that survives to this temperature.", "The force constants were fitted to the forces in 40 randomly displaced supercells, without the long-range forces of Born charges, which need a gap.", "The strongest bonds set the cubic forces' share, which says little of a loosely held atom.", "The carriers' medians are weighted by the heat that each mode carries, and that of the free path needn't be the product of the other two. These medians follow whichever modes still carry the heat, so more scattering can raise them.", "The carriers' speed along a direction is only its part that way, and the figures that name no direction are of the mean.", "Branches are counted from the lowest at each wavevector.", "The phonons' mesh has 2,142 wavevectors, and a listed mode's share of the heat is that of all its equivalent wavevectors together. The modes nearest Γ also stand for the longer waves that the mesh misses, so their shares, and those of the lowest frequencies, depend on the mesh.", "The grains' walls are taken to scatter every phonon. The values by axis within one grain include tunnelling.", "An element's sites are numbered in the order in which the structure lists them.", "The heat capacity and the diffusivity too are the vibrations' alone.", "The supercells' electrons are smeared by 0.2 eV, which weakens any anomaly that comes from the Fermi surface.", "Wavevectors q are in the reciprocal axes of the conventional cell.", "The values leave out spin–orbit coupling.", "The remaining notes are on the crystal's structure and ground state.", "The magnetic orders were compared without spin–orbit coupling, which is strong on Pt, and can change which is lowest.", "r²SCAN+U can choose the wrong magnetic order, or give one to a crystal that really has none."], "caution": "Some of these results are doubtful; see the notes after them.", "structure": {"cell": {"a": 6.255, "b": 6.547, "c": 3.062}, "sites": [["Ni", "2a", 0, 0, 0], ["Pt", "2c", 0.5, 0, 0.5], ["O", "4h", 0.1945, 0, 0.5], ["O", "4i", 0, 0.31, 0]], "relaxed_in": "r²SCAN+U (U = 2.4 eV on Ni)", "starting_structure": "a calculated one from the Open Quantum Materials Database"}, "values": {"conductivity_W_per_m_K": 49, "conductivity_by_axis_W_per_m_K": {"a": 35, "b": 18, "c": 94}, "isotopically_pure_conductivity_W_per_m_K": 50, "conductivity_in_100_nm_grains_W_per_m_K": 25, "conductivity_by_axis_within_one_100_nm_grain_W_per_m_K": {"a": 16, "b": 8.1, "c": 50}, "frequency_below_which_heat_is_carried_in_100_nm_grains_cm-1": {"50%": 131, "90%": 259}, "percent_of_heat_by_the_lowest_three_branches_in_100_nm_grains": 75, "lattice_thermal_diffusivity_mm2_per_s": 17, "isochoric_heat_capacity_MJ_per_m3_K": 2.89, "heat_carriers": {"median_free_path_nm": 87, "median_speed_km_per_s": 3.3, "median_lifetime_ps": 25, "percent_of_heat_capacity_that_carries_half_the_heat": 3.2}, "heat_carriers_along_the_best_direction": {"median_speed_km_per_s": 3.1, "median_lifetime_ps": 22, "percent_of_heat_capacity_that_carries_half_the_heat": 2.8}, "heat_carriers_along_the_worst_direction": {"median_speed_km_per_s": 1.9, "median_lifetime_ps": 28, "percent_of_heat_capacity_that_carries_half_the_heat": 0.63}, "frequency_below_which_heat_is_carried_cm-1": {"50%": 105, "90%": 206}, "percent_of_heat_by_frequency_cm-1": {"0 to 50": 20, "50 to 100": 27, "100 to 150": 29, "150 to 200": 14, "200 to 250": 5, "250 to 300": 2, "over 300": 4}, "percent_of_heat_by_branch": {"1": 33, "2": 25, "3": 28, "4": 4, "5": 3, "6": 1, "7 to 18": 5}, "modes_that_carry_the_most_heat": [{"branch": 2, "at": "q = (0, 1/7, 0)", "equivalent_wavevectors": 2, "frequency_cm-1": 23, "speed_km_per_s": 3.1, "lifetime_ps": 670, "percent_of_heat": 1.8}, {"branch": 1, "at": "q = (0, 0, 1/17)", "equivalent_wavevectors": 2, "frequency_cm-1": 21, "speed_km_per_s": 3.4, "lifetime_ps": 590, "percent_of_heat": 1.6}, {"branch": 3, "at": "q = (0, 0, 1/17)", "equivalent_wavevectors": 2, "frequency_cm-1": 46, "speed_km_per_s": 7.2, "lifetime_ps": 130, "percent_of_heat": 1.6}, {"branch": 1, "at": "q = (1/9, 0, 1/17)", "equivalent_wavevectors": 4, "frequency_cm-1": 24, "speed_km_per_s": 3.1, "lifetime_ps": 390, "percent_of_heat": 1.5}, {"branch": 1, "at": "q = (1/9, 0, 0)", "equivalent_wavevectors": 2, "frequency_cm-1": 12, "speed_km_per_s": 2.0, "lifetime_ps": 1600, "percent_of_heat": 1.4}, {"branch": 2, "at": "q = (0, 0, 1/17)", "equivalent_wavevectors": 2, "frequency_cm-1": 22, "speed_km_per_s": 3.5, "lifetime_ps": 370, "percent_of_heat": 1.0}, {"branch": 3, "at": "q = (1/9, 1/7, 2/17)", "equivalent_wavevectors": 8, "frequency_cm-1": 101, "speed_km_per_s": 6.4, "lifetime_ps": 40, "percent_of_heat": 1.0}, {"branch": 3, "at": "q = (1/9, 1/7, 1/17)", "equivalent_wavevectors": 8, "frequency_cm-1": 64, "speed_km_per_s": 5.9, "lifetime_ps": 38, "percent_of_heat": 1.0}], "heat_capacity_weighted_anharmonic_linewidth_percent_of_frequency": 0.58, "cubic_forces_at_classical_thermal_displacements_percent_of_harmonic": 13, "four_phonon_percent_of_heat_carrying_phonons_scattering": 5, "tunnelling_percent_of_conductivity": 0}, "ground_state": {"method": "r²SCAN+U", "program": "dft", "energy_above_hull_meV_per_atom": 41, "magnetic_order": "antiferromagnetic", "kind_of_order_is_decided_in_this_method": false}, "notes_on_the_results": {"notes": ["The forces are those of the antiferromagnetic state that was calculated, at 0 K. Its spins or orbitals then have less symmetry than the crystal, so the fit averages the force constants over their domains, and misses the harmonic forces by 5.6%. Heat that the spins carry is left out, and so is their scattering of phonons. That scattering would lower the lattice's part, above all where the spins are disordered.", "In r²SCAN+U the crystal has no gap, or one of under 0.1 eV. Heat that electrons carry, which is most of a good metal's, is left out, and so is their scattering of phonons. In our test, InAs, InSb and black phosphorus, whose calculated gaps are under 0.1 eV, came within 13% of their measured conductivities. Cu, TiC and θ-TaN came within 15% of the lattice's part in published calculations that have that scattering, but W was 4 times as high. Al was about 2 to 3.5 times as high as published even without it. TiN, HfN, TaC and NbC, which were checked for their high values, were 4 to 9 times as high as published lattice parts.", "The conductivity would be 7% higher without four-phonon scattering, and 4% lower in the relaxation-time approximation.", "Our own correction for the longest sound waves, which phono3py's mesh samples poorly, gives 7% of the conductivity.", "By the fitted force constants, the lowest optical mode at Γ is 113 cm⁻¹, with 100% of its kinetic energy on O (55% on O1 and 45% on O2); and the lowest mode of the waves that double the cell, at the zone-boundary point q = (1, 0, 0), is 72 cm⁻¹, moving the atoms mostly along a, with 68% of its kinetic energy on Pt, 17% on Ni and 15% on O. A mode can be low because its atoms are heavy, so these shares needn't show which atom is held most loosely.", "A separate calculation of its harmonic spectrum, by frozen waves, found no imaginary mode at its own wavevectors.", "The remaining notes are on the crystal's structure and ground state.", "The crystal's relaxation began in space group P2/m with 6 atoms in the primitive cell, and ended within 0.03 Å of the higher symmetry of space group Cmmm.", "The magnetic order is undecided, since the lowest states are too close to rank with confidence.", "In its magnetic order, a distortion shifts atoms by up to 0.04 Å, which is averaged out in the structure that is given.", "The crystal comes out as a metal with its U, which suits insulators: a U favours moments, and an order of charges or orbitals that would open a gap can be missed.", "Spin–orbit coupling takes the ground state's density of states at the Fermi level from 0.11 to 0.14 per eV per atom."]}, "run_times": {"this_property": ["Drawing of randomly displaced supercells: 2 s on 4 vCPUs (AMD EPYC).", "r²SCAN+U single point, 44 runs (spin-polarised): from 53 s (72 atoms, 24 k-points) to 11 min (120 atoms, 36 k-points) on 16 vCPUs, summing to 3.4 h.", "phono3py and FourPhonon, phonon Boltzmann transport with three-phonon scattering and randomly sampled four-phonon processes, after a fit of force constants to given forces (6 atoms, 2,142 three-phonon q-points): 4.0 min on 16 vCPUs (AMD EPYC).", "Together these used 56 vCPU-hours."]}}